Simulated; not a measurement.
{"formula": "MgHfN2", "space_group": "I4_1/amd", "property": "elastic stiffness", "method": {"name": "r²SCAN, from the stresses under strains of about 1% with the atoms relaxed, at 0 K", "program": "dft", "known_error": "In our tests of r²SCAN on semiconductors and insulators without moments, the bulk modulus was typically 6% from the measured one (167 crystals), and the shear modulus 4%, mostly too high (57)."}, "notes": ["The constants are the independent ones, in Voigt's notation, with x along a and y in the plane of a and b.", "The first three moduli are a polycrystal's, as Hill's means of Reuss's and Voigt's bounds, and they give the sound speeds and the Debye temperature. The hydrostatic bulk modulus is a single crystal's, in the limit of zero pressure. The minimum conductivity is Cahill's estimate of what vibrations alone would carry in the same solid fully disordered, at high temperature, and isn't the crystal's.", "An elastically stable crystal can still have unstable vibrations.", "The values leave out spin–orbit coupling.", "The remaining notes are on the crystal's structure and ground state.", "The gap in r²SCAN is typically 20 to 30% too narrow, by our tests."], "structure": {"origin_choice": 2, "cell": {"a": 4.418, "c": 9.143}, "sites": [["Mg", "4a", 0, 0.75, 0.125], ["Hf", "4b", 0, 0.25, 0.375], ["N", "8e", 0, 0.25, 0.1353]], "relaxed_in": "r²SCAN", "starting_structure": "a calculated one from the Open Quantum Materials Database"}, "values": {"bulk_modulus_GPa": 206, "shear_modulus_GPa": 158, "young_modulus_GPa": 377, "poisson_ratio": 0.19, "elastically_stable": true, "elastic_constants_GPa": {"C11": 444, "C12": 132, "C13": 117, "C33": 281, "C44": 177, "C66": 188}, "density_g_per_cm3": 8.59, "hydrostatic_bulk_modulus_GPa": 201, "bulk_modulus_bounds_GPa": [201, 211], "shear_modulus_bounds_GPa": [154, 162], "universal_anisotropy_index": 0.3, "bulk_over_shear_modulus": 1.3, "young_moduli_along_x_y_z_GPa": [378, 378, 234], "linear_compressibilities_along_x_y_z_per_TPa": [1.22, 1.22, 2.54], "longitudinal_sound_speed_km_per_s": 6.96, "transverse_sound_speed_km_per_s": 4.29, "mean_sound_speed_km_per_s": 4.73, "debye_temperature_K": 630, "minimum_lattice_thermal_conductivity_W_per_m_K": 1.7}, "ground_state": {"method": "r²SCAN", "program": "dft", "energy_above_hull_meV_per_atom": 0, "magnetic_order": "none"}, "run_times": {"this_property": ["r²SCAN relaxation in a fixed cell for the elastic constants, 4 runs (8 atoms, 200 k-points): from 13 s (3 steps) to 30 s (6 steps) on 4 vCPUs (AMD EPYC), summing to 84 s."]}}